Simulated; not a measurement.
{"formula": "CsPOS2", "space_group": "Immm", "property": "relaxed structure and formation energy", "method": {"name": "r²SCAN+rVV10", "program": "dft", "known_error": "On compounds with a large volume per atom in our tests, it missed measured formation enthalpies by 0.06 eV per atom and volumes by 1.7% on average. Its competing phases and elements may have used any of our builds. Put on one zero, their energies agreed within 0.13 meV per atom in nine of ten, but about one magnetic run in fifty ended in another state."}, "notes": ["A learned potential took the relaxation's first steps, and DFT finished it. No distortion of lower symmetry was looked for, except any that an order of spins or orbitals brings, so the crystal may be unstable against one.", "The hull is built from a list of measured and predicted phases of these elements, in the same method. Most of those were relaxed by a learned potential and then loosely by DFT, which in a few left the potential's cell as it was.", "The formation energy is relative to bcc Cs, black P (measured enthalpies usually start from red P or else from white P, which lies higher), O₂ molecules and orthorhombic S₈.", "Our list of phases has no other structure of this formula, so none was compared.", "The gap in r²SCAN+rVV10 is typically 20 to 30% too narrow, by our tests."], "values": {"formation_energy_eV_per_atom": -1.359, "energy_above_hull_meV_per_atom": 42, "cohesive_energy_eV_per_atom": 4.02, "band_gap_eV": 3.37, "gap_is_direct": true, "least_direct_gap_eV": 3.37, "density_g_per_cm3": 2.84, "volume_Å3_per_atom": 28.55, "magnetic_order": "none", "dimensions_of_bonding": 3, "is_polar": false, "nearest_neighbours_Å": {"P–O": 1.67, "P–S": 1.95, "Cs–S": 3.64}, "neighbours": {"Cs": "8 S (4 at 3.64 and 4 at 3.66 Å) and 2 O at 3.64 Å", "P": "2 O at 1.67 Å (86° apart) and 2 S at 1.95 Å", "O": "2 P at 1.67 Å (94° apart) and 2 Cs at 3.64 Å", "S": "1 P at 1.95 Å and 4 Cs (2 at 3.64 and 2 at 3.66 Å)"}, "shortest_distances_of_other_pairs_Å": {"Cs–P": 4.02}, "lowest_mixture_of_other_formulas": [{"formula": "Cs2P2S6", "space_group": "Immm", "share_of_atoms": 0.667, "formation_energy_eV_per_atom": -0.851, "structure_is_from": "the Materials Project"}, {"formula": "CsPO3", "space_group": "P2_1/c", "share_of_atoms": 0.333, "formation_energy_eV_per_atom": -2.499, "structure_is_from": "the Materials Project"}], "energy_above_that_mixture_meV_per_atom": 42}, "structure": {"cell": {"a": 6.91, "b": 9.009, "c": 9.172}, "sites": [["Cs", "4i", 0, 0, 0.2522], ["P", "4g", 0, 0.3643, 0], ["O", "4j", 0.5, 0, 0.3765], ["S", "8n", 0.2434, 0.2539, 0]], "relaxed_in": "r²SCAN+rVV10", "before_relaxation": {"source": "a calculated one, made by putting other elements into a structure from the Materials Project or the Crystallography Open Database and relaxing it with the learned potential PET-OMat", "space_group": "Immm", "cell": {"a": 7.143, "b": 9.195, "c": 9.671}, "sites": [["Cs", "4i", 0, 0, 0.2525], ["P", "4g", 0, 0.3656, 0], ["O", "4j", 0.5, 0, 0.3817], ["S", "8n", 0.2359, 0.2565, 0]]}}, "notes_on_the_results": {"notes": ["Through its 2 O and 2 S, P shares an edge with 1 P. That count leaves out Cs.", "No moments survive from a start with parallel spins.", "The band gap is direct, at Γ."]}, "run_times": {"relaxation_and_ground_state": ["The learned potential PET-MAD, first guess at the structure, which DFT may not use (10 atoms): 10 s on 4 vCPUs (Intel Xeon).", "r²SCAN+rVV10 single point, 2 runs (10 atoms): 7 s (144 k-points) and 15 s (32 k-points, spin-polarised) on 4 vCPUs (Intel Xeon).", "r²SCAN+rVV10 relaxation (10 atoms, 32 k-points, 6 steps): 9 s on 4 vCPUs (AMD EPYC).", "r²SCAN+rVV10 single point with band energies, 2 runs (10 atoms, 32 k-points): 4 s (bands at 4 k-points) and 9 s (bands at 52 k-points) on 4 vCPUs.", "Together these used 3.6 vCPU-minutes."]}}